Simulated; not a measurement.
{"formula": "MnCoGe", "space_group": "Pnma", "property": "dilute substitutional solute", "of": {"solute": "B", "on_the_site_of": "Ge"}, "method": {"name": "r²SCAN supercell, relaxed in a fixed cell and corrected for its strain", "program": "dft", "known_error": "In pure non-magnetic metals, plain r²SCAN missed 22 measured heats of solution by 0.13 eV on average and up to 0.5, 32 changes of volume by 0.6 Å³ and up to 3.8, with transition metals' the worst, and 18 bindings with a vacancy by 0.07 eV and up to 0.2, and all three heats at saturation were 0.3 to 0.7 eV too high; no compound was checked; no magnet was checked in this functional."}, "notes": ["One atom of B took the place of one of Ge in a ferromagnetic supercell of 72 atoms that repeats every 9.8 Å, and the atoms were relaxed in the fixed cell.", "The remaining notes are on the crystal's structure and ground state.", "A real form can lie above another if it is made at high pressure or temperature. DFT can also misrank two forms, as r²SCAN puts rutile above anatase, and hcp Co above bcc.", "r²SCAN puts the magnetic metals Cr, Fe and Co too low in energy beside many of their compounds, so one that has been made can seem unstable, most of all where that element is among its competing phases.", "r²SCAN can give a metal moments that are too large, or that the real one lacks, and can choose the wrong order.", "r²SCAN's large moments on Mn made several metals' volumes over 5% too large in our tests."], "values": {"replaces": "Ge", "heat_of_solution_from_its_element_eV": 0.37, "chemical_potential_of_the_replaced_atom_for_that_heat_from_its_element_eV": 0.0, "heat_of_solution_at_saturation_eV": 1.0, "change_of_volume_Å3_per_solute_atom": -10.6, "solute_moment_μB": -0.2}, "structure": {"cell": {"a": 5.903, "b": 3.828, "c": 6.89}, "sites": [["Mn", "4c", 0.0147, 0.25, 0.194], ["Co", "4c", 0.161, 0.25, 0.558], ["Ge", "4c", 0.2707, 0.25, 0.882]], "relaxed_in": "r²SCAN", "starting_structure": "a calculated one from the Materials Project"}, "ground_state": {"method": "r²SCAN", "program": "dft", "energy_above_hull_meV_per_atom": 21, "magnetic_order": "ferromagnetic"}, "notes_on_the_results": {"notes": ["Its heat of solution on Ge is 0.37 eV, counted from α-rhombohedral B (space group R-3m). That is for the growth of the host that favours the solute most, with a chemical potential, counted from the element at 0 K, of 0.00 eV for Ge, in equilibrium with elemental Ge. At saturation the heat on Ge is 1.00 eV, with chemical potentials, counted from the elements at 0 K, of −0.63 eV for B and 0.00 eV for Ge, in equilibrium with elemental Ge, solid Mn₅Ge₃ from the Materials Project and solid MnB from the Materials Project. The higher the heat at saturation, the less dissolves there. The other elements' sites weren't calculated, and may be cheaper.", "Relaxing moves the nearest atoms: 4 Co by 0.17 Å inwards on average; 5 Mn by 0.13 to 0.26 Å inwards. The B ends 0.13 Å off the site, and as nearest neighbours has 4 Co at 2.07 to 2.17 Å and 5 Mn at 2.42 to 2.48 Å. By the cell's stress and the host's bulk modulus, each atom of B would shrink the crystal by 10.6 Å³, or 82% of a mean atom's volume. For the fixed cell's strain, 0.04 eV has been taken off its energy there. For a large misfit, larger cells changed the heats by up to 0.2 eV in our three tests, and may change them by more. The B has a moment of 0.19 μB, against the host's. It changes the crystal's net moment by −0.72 μB.", "No site between the atoms was calculated, and B usually prefers one in a metal. The cell was relaxed again after the B had been pushed 0.3 Å off its place, so that no symmetry could hold it. That gained no more than 0.02 eV. A lower form may still have been missed. Zero-point motion and the entropy of vibrations are left out.", "The remaining notes are on the crystal's structure and ground state.", "The crystal lies 21 meV per atom above another structure of this formula, one built by analogy with a form of MnRhGe, in space group Ima2."]}, "run_times": {"this_property": ["Choice of a supercell: 2 s on 16 vCPUs (Intel Xeon).", "r²SCAN single point (12 atoms, 960 k-points, spin-polarised): 2.5 min on 4 vCPUs (Intel Xeon 6975P-C).", "r²SCAN single point, 3 runs (spin-polarised): from 44 s (12 atoms, 960 k-points) to 16 min (72 atoms, 160 k-points) on 16 vCPUs (AMD EPYC), summing to 18 min.", "r²SCAN relaxation in a fixed cell, 3 runs (72 atoms, 18 k-points, spin-polarised): from 3.0 min (4 steps) to 4.2 min (6 steps) on 16 vCPUs (AMD EPYC), summing to 11 min.", "Together these used 7.8 vCPU-hours.", "Its runs, timed or not, include those on the perfect crystal, but not any shared ones behind its elements' energies and its competing phases."]}}